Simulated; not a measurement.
{"formula": "Mg4Ta2O9", "space_group": "P-3c1", "property": "Bader charges", "method": {"name": "r²SCAN, with Bader's analysis of the density", "program": "our DFT code", "known_error": "In our tests on over 100 crystals, our DFT code's and VASP's mean charges of an element differed by 0.01 e in the median, and by about 0.3 e at most, in perchlorates, where our DFT code's match a calculation with all the electrons."}, "notes": ["A Bader charge is not an oxidation state: in a salt it's usually smaller, and in an alloy it also counts how the atoms share the space.", "Our own script averages the atoms' charges, and gives any maximum of the density on a bond between two like atoms of a non-metal or metalloid to those atoms.", "The values leave out spin–orbit coupling.", "The remaining notes are on the crystal's structure and ground state.", "In a wide-gap oxide of Ti, V, Nb, Ta, Mo or W, the gap in r²SCAN is typically 0 to 15% below the measured edge of absorption, by our tests."], "values": {"mean_charges_e": {"Mg": 1.76, "Ta": 2.98, "O": -1.45}, "mean_basin_volumes_Å3": {"Mg": 4.7, "Ta": 9.2, "O": 13.8}}, "structure": {"cell": {"a": 5.155, "c": 14.029}, "sites": [["Mg", "4d", "1/3", "2/3", 0.0162], ["Mg", "4d", "1/3", "2/3", 0.3094], ["Ta", "4c", 0, 0, 0.1427], ["O", "6f", 0.2885, 0, 0.25], ["O", "12g", 0.0287, 0.3467, 0.9153]], "relaxed_in": "r²SCAN", "starting_structure": "a measured one from the Crystallography Open Database"}, "ground_state": {"method": "r²SCAN", "program": "our DFT code", "energy_above_hull_meV_per_atom": 0, "magnetic_order": "none"}, "run_times": {"this_property": ["Our DFT code, r²SCAN single point with Bader charges (30 atoms, 144 k-points): 12 s on 16 vCPUs (Intel Xeon)."]}}